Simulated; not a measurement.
{"formula": "ScAlO3", "space_group": "Pnma", "property": "the elastic constants, and the bulk, shear and Young's moduli", "method": {"name": "small strains, starting from the crystal as relaxed in AM05", "program": "VASP 6.6.1", "run_in": "AM05", "as_run": ["VASP strained the relaxed crystal, in AM05."], "in_general": "The cell is strained slightly along each independent direction, its atoms are relaxed, and the elastic constants are read from the stresses, in the ground state's own method and magnetic order. The moduli are Hill's means for a dense polycrystal at 0 K. They say how a perfect crystal gives at first, and nothing of when it yields or breaks. Our DFT code, VASP or ABINIT gives the forces and stresses, and our own scripts fit the constants to them. Outside our DFT code they also relax the atoms, and they correct VASP's stress for its cutoff."}, "notes": ["VASP strained the relaxed crystal, in AM05."], "structure": {"cell": {"a": 5.221, "b": 7.219, "c": 4.922}, "sites": [["Sc", "4c", 0.0701, 0.25, 0.4774], ["Al", "4a", 0, 0, 0], ["O", "4c", 0.4541, 0.25, 0.623], ["O", "8d", 0.1944, 0.5629, 0.6911]], "relaxed_in": "AM05", "starting_structure": "a measured one from the Crystallography Open Database"}, "values": {"bulk_modulus_in_GPa": 216, "shear_modulus_in_GPa": 123, "Young's_modulus_in_GPa": 310}, "notes_on_the_results": {"notes": ["Elastic constants in GPa (atoms relaxed under strains of about 1%, x along a and y in the plane of a and b): C₁₁ = 441, C₁₂ = 151, C₁₃ = 136, C₂₂ = 302, C₂₃ = 131, C₃₃ = 388, C₄₄ = 116, C₅₅ = 115, C₆₆ = 155.", "A polycrystal, by Hill's mean: bulk modulus 216 GPa, shear modulus 123 GPa, Young's modulus 310 GPa, Poisson's ratio 0.26."]}, "run_times": {"this_calculation": ["The learned potential PET-OMat, finite-difference Hessian to precondition DFT's relaxation, 7 runs (20 atoms): 10 to 13 s each on 4 vCPUs (Intel Xeon), summing to 79 s.", "VASP, AM05 relaxation in a fixed cell for the elastic constants, 7 runs (20 atoms, 96 k-points): from 95 s (2 steps) to 2.7 min (3 steps) on 32 vCPUs, summing to 15 min.", "Together these used 8.1 vCPU-hours."]}}